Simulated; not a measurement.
{"formula": "FeAl2Se4", "space_group": "I-4", "property": "relaxed structure and formation energy", "method": {"name": "r²SCAN", "program": "dft", "known_error": "On compounds other than oxides and halides in our tests, it missed measured formation enthalpies by 0.06 eV per atom and volumes by 1.6% on average. Its competing phases and elements may have used any of our builds. Put on one zero, their energies agreed within 0.13 meV per atom in nine of ten, but about one magnetic run in fifty ended in another state."}, "notes": ["A learned potential took the relaxation's first steps, and DFT finished it. No distortion of lower symmetry was looked for, except any that an order of spins or orbitals brings, so the crystal may be unstable against one.", "The hull is built from a list of measured and predicted phases of these elements, in the same method. Most of those were relaxed by a learned potential and then loosely by DFT, which in a few left the potential's cell as it was.", "In our tests the cohesive energies of 22 transition metals missed by 0.4 eV per atom on average, and a compound carries its elements' errors in proportion.", "A label such as Al1 counts that element's sites, in the structure's order.", "Our list of phases has no other structure of this formula, so none was compared.", "Its gap is called direct or indirect in the zone of the magnetic cell, which is twice as large as the crystal's primitive cell and folds its bands.", "r²SCAN can choose the wrong magnetic order, or give one to a crystal that really has none."], "caution": "Some of these results are doubtful; see the notes after them.", "structure": {"cell": {"a": 5.661, "c": 10.698}, "sites": [["Fe", "2a", 0, 0, 0], ["Al", "2b", 0, 0, 0.5], ["Al", "2c", 0, 0.5, 0.25], ["Se", "8g", 0.2414, 0.2479, 0.63]], "relaxed_in": "r²SCAN", "before_relaxation": {"source": "a calculated one from the Alexandria database", "space_group": "I-4", "cell": {"a": 5.648, "c": 10.881}, "sites": [["Fe", "2a", 0, 0, 0], ["Al", "2b", 0, 0, 0.5], ["Al", "2c", 0, 0.5, 0.25], ["Se", "8g", 0.2419, 0.2533, 0.6299]]}}, "values": {"formation_energy_eV_per_atom": -0.823, "energy_above_hull_meV_per_atom": 13, "cohesive_energy_eV_per_atom": 3.96, "band_gap_eV": 0.73, "gap_is_direct": false, "least_direct_gap_eV": 0.88, "density_g_per_cm3": 4.12, "volume_Å3_per_atom": 24.49, "magnetic_order": "antiferromagnetic", "kind_of_order_is_decided_in_this_method": true, "net_moment_μB_per_formula_unit": 0.0, "dimensions_of_bonding": 3, "is_polar": false, "nearest_neighbours_Å": {"Al–Se": 2.4, "Fe–Se": 2.47}, "neighbours": {"Fe": "4 Se at 2.47 Å [FeSe₄ tetrahedron]", "Al1": "4 Se at 2.40 Å [AlSe₄ tetrahedron]", "Al2": "4 Se at 2.40 Å [AlSe₄ tetrahedron, angles 107 to 115°]", "Se": "2 Al at 2.40 Å and 1 Fe at 2.47 Å"}, "shortest_distances_of_other_pairs_Å": {"Fe–Al": 3.89, "Al–Al": 3.89}, "lowest_mixture_of_other_formulas": [{"formula": "Al2Se3", "space_group": "Cc", "share_of_atoms": 0.714, "formation_energy_eV_per_atom": -1.006, "structure_is_from": "the Materials Project"}, {"formula": "FeSe", "space_group": "P4/nmm", "share_of_atoms": 0.286, "formation_energy_eV_per_atom": -0.411, "structure_is_from": "the Materials Project"}], "energy_above_that_mixture_meV_per_atom": 13}, "notes_on_the_results": {"notes": ["Through its 4 Se, Fe shares corners with 8 Al. Through its 4 Se, each Al shares corners with 4 Fe and 4 Al (Al–Se–Al 108°).", "The formation energy is relative to ferromagnetic bcc Fe, fcc Al and trigonal Se.", "Without a U, the gap in r²SCAN of a compound with moments on an open d shell can be several times too narrow."]}, "run_times": {"relaxation_and_ground_state": ["The learned potential PET-OMat, first guess at the structure, which DFT may not use (7 atoms): 14 s on 4 vCPUs (AMD EPYC).", "r²SCAN single point, 7 runs: from 7 s (7 atoms, 5×5×5 k-mesh, light settings) to 25 s (7 atoms, 245 k-points, spin-polarised) on 4 vCPUs (AMD EPYC), summing to 1.9 min.", "r²SCAN single point, 4 runs (14 atoms, spin-polarised): from 13 s (64 k-points, light settings) to 1.7 min (128 k-points) on 16 vCPUs (AMD EPYC), summing to 2.6 min.", "r²SCAN relaxation (7 atoms, 128 k-points, spin-polarised, 6 steps): 14 s on 16 vCPUs (AMD EPYC).", "r²SCAN single point with band energies, 3 runs (14 atoms, 128 k-points, spin-polarised): from 54 s (bands at 15 k-points) to 1.8 min (bands at 228 k-points) on 16 vCPUs (AMD EPYC), summing to 3.8 min.", "Together these used 1.9 vCPU-hours."]}}